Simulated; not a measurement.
{"formula": "BaAs", "space_group": "P-62m", "property": "infrared spectrum", "method": {"name": "r²SCAN+rVV10, from the harmonic vibrations at Γ and the Born charges, with the response to a field in r²SCAN", "program": "dft", "known_error": "In our tests of r²SCAN on 200 measured infrared and Raman lines of 41 crystals, half of the frequencies were within 1.6% and nine in ten within 7%, soft ones worst, but no intensity was compared with a measurement."}, "notes": ["By symmetry, the optical modes are 4A1′ + 5E″, seen in Raman spectra alone; 3A2″, seen in infrared spectra alone; 6E′, seen in both Raman and infrared spectra; and A1″ + 3A2′, seen in neither.", "Only a few kinds of bond are examined in naming a mode's motion, so it may also stretch others.", "The lines are at their harmonic, transverse frequencies. Stability away from Γ wasn't calculated. Intensities are areas, averaged over directions and for a mole of the formula as it's written. A relative one has the largest as 100, and is null where symmetry forbids the line. Brackets give the direction of the field that is absorbed. Only the main shares of the kinetic energy are given."], "caution": "Some of these results are doubtful; see the notes after them.", "structure": {"cell": {"a": 8.707, "c": 6.535}, "sites": [["Ba", "3f", 0.3066, 0, 0], ["Ba", "3g", 0.6424, 0, 0.5], ["As", "2e", 0, 0, 0.3108], ["As", "4h", "1/3", "2/3", 0.1951]], "relaxed_in": "r²SCAN+rVV10", "starting_structure": "a calculated one, made by putting other elements into a structure from the Materials Project or the Crystallography Open Database and relaxing it with the learned potential PET-OMat"}, "values": {"infrared_active_lines": 9, "strongest_line_cm-1": 99, "its_intensity_km_per_mol": 94.9, "total_intensity_km_per_mol": 310, "highest_polar_longitudinal_frequency_cm-1": 169, "lines": [{"frequency_cm-1": 67, "symmetry": "E″", "relative_intensity": null, "raman_active": true, "kinetic_energy": "Ba 66%, As 34%"}, {"frequency_cm-1": 73, "symmetry": "E″", "relative_intensity": null, "raman_active": true, "kinetic_energy": "Ba 85%, As 15%"}, {"frequency_cm-1": 75, "symmetry": "A2′", "relative_intensity": null, "raman_active": false, "kinetic_energy": "Ba 98%"}, {"frequency_cm-1": 80, "symmetry": "A1′", "relative_intensity": null, "raman_active": true, "kinetic_energy": "Ba 99%"}, {"frequency_cm-1": 80, "symmetry": "E′ (⊥ c)", "relative_intensity": 5, "raman_active": true, "kinetic_energy": "Ba 93%"}, {"frequency_cm-1": 83, "symmetry": "A1″", "relative_intensity": null, "raman_active": false, "kinetic_energy": "As 100%", "motion": "shifts As₂ groups"}, {"frequency_cm-1": 83, "symmetry": "E′ (⊥ c)", "relative_intensity": 3, "raman_active": true, "kinetic_energy": "Ba 71%, As 29%"}, {"frequency_cm-1": 87, "symmetry": "A2″ (∥ c)", "relative_intensity": 12, "raman_active": false, "kinetic_energy": "As 93%", "motion": "shifts As₂ groups"}, {"frequency_cm-1": 88, "symmetry": "E′ (⊥ c)", "relative_intensity": 2, "raman_active": true, "kinetic_energy": "Ba 80%, As 20%"}, {"frequency_cm-1": 96, "symmetry": "E″", "relative_intensity": null, "raman_active": true, "kinetic_energy": "As 83%, Ba 17%", "motion": "turns As₂ groups"}, {"frequency_cm-1": 99, "symmetry": "A2″ (∥ c)", "relative_intensity": 100, "raman_active": false, "kinetic_energy": "As 53%, Ba 47%"}, {"frequency_cm-1": 113, "symmetry": "E″", "relative_intensity": null, "raman_active": true, "kinetic_energy": "As 92%", "motion": "turns As₂ groups"}, {"frequency_cm-1": 113, "symmetry": "A2″ (∥ c)", "relative_intensity": 11, "raman_active": false, "kinetic_energy": "Ba 81%, As 19%"}, {"frequency_cm-1": 114, "symmetry": "A2′", "relative_intensity": null, "raman_active": false, "kinetic_energy": "Ba 100%"}, {"frequency_cm-1": 114, "symmetry": "A1′", "relative_intensity": null, "raman_active": true, "kinetic_energy": "Ba 99%"}, {"frequency_cm-1": 121, "symmetry": "E″", "relative_intensity": null, "raman_active": true, "kinetic_energy": "As 76%, Ba 24%", "motion": "turns As₂ groups"}, {"frequency_cm-1": 127, "symmetry": "E′ (⊥ c)", "relative_intensity": 36, "raman_active": true, "kinetic_energy": "As 77%, Ba 23%", "motion": "shifts As₂ groups"}, {"frequency_cm-1": 133, "symmetry": "E′ (⊥ c)", "relative_intensity": 88, "raman_active": true, "kinetic_energy": "As 71%, Ba 29%", "motion": "shifts As₂ groups"}, {"frequency_cm-1": 140, "symmetry": "E′ (⊥ c)", "relative_intensity": 70, "raman_active": true, "kinetic_energy": "As 60%, Ba 40%", "motion": "shifts As₂ groups"}, {"frequency_cm-1": 207, "symmetry": "A2′", "relative_intensity": null, "raman_active": false, "kinetic_energy": "As 98%", "motion": "stretches As–As"}, {"frequency_cm-1": 210, "symmetry": "A1′", "relative_intensity": null, "raman_active": true, "kinetic_energy": "As 99%", "motion": "stretches As–As"}, {"frequency_cm-1": 246, "symmetry": "A1′", "relative_intensity": null, "raman_active": true, "kinetic_energy": "As 99%", "motion": "stretches As–As"}]}, "ground_state": {"method": "r²SCAN+rVV10", "program": "dft", "energy_above_hull_meV_per_atom": 1, "magnetic_order": "none"}, "notes_on_the_results": {"notes": ["The second strongest line, at 133 cm⁻¹, is 88% as strong as the strongest, so a small error could make them change places.", "The Born charges, as means over directions and each element's atoms, are 2.26 for Ba and −2.26 for As.", "The remaining notes are on the crystal's structure and ground state.", "At its size, the gap in r²SCAN+rVV10 is typically 20 to 40% too narrow, by our tests, and can be under half the real one."]}, "run_times": {"this_property": ["r²SCAN+rVV10 finite-difference Γ-point phonons with their ground state (12 atoms, 150 k-points): 2.2 min on 16 vCPUs (AMD EPYC).", "r²SCAN DFPT permittivity and Born charges with their ground state (12 atoms, 150 k-points, further k-points of its own for the field's response): 77 s on 16 vCPUs (AMD EPYC).", "Together these used 55 vCPU-minutes."]}}